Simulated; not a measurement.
{"formula": "MnRh3S4", "space_group": "P-43m", "property": "Bader charges", "method": {"name": "r²SCAN, with Bader's analysis of the density", "program": "our DFT code", "known_error": "In our tests on over 100 crystals, our DFT code's and VASP's mean charges of an element differed by 0.01 e in the median, and by about 0.3 e at most, in perchlorates, where our DFT code's match a calculation with all the electrons."}, "notes": ["A Bader charge is not an oxidation state: in a salt it's usually smaller, and in an alloy it also counts how the atoms share the space.", "Our own script averages the atoms' charges, and gives any maximum of the density on a bond between two like atoms of a non-metal or metalloid to those atoms.", "Electrons between the atoms, as in an electride, count as an atom's unless the density has a maximum there.", "The remaining notes are on the crystal's structure and ground state.", "Without a U, r²SCAN can turn an insulating sulfide or selenide with moments into a metal, as r²SCAN did GaV₄S₈ in our tests, though most such metals had no gap in HSE06 either.", "r²SCAN can give a metal moments that are too large, or that the real one lacks, and can choose the wrong order."], "caution": "The crystal's structure or ground state is in some doubt; see the notes after the results.", "structure": {"cell": {"a": 5.385}, "sites": [["Mn", "1a", 0, 0, 0], ["Rh", "3d", 0.5, 0, 0], ["S", "4e", 0.2362, 0.2362, 0.2362]], "relaxed_in": "r²SCAN", "starting_structure": "a calculated one from the Alexandria database"}, "values": {"mean_charges_e": {"Mn": 0.89, "Rh": 0.3, "S": -0.45}, "mean_basin_volumes_Å3": {"Mn": 9.6, "Rh": 18.6, "S": 22.7}}, "ground_state": {"method": "r²SCAN", "program": "our DFT code", "energy_above_hull_meV_per_atom": 284, "magnetic_order": "antiferromagnetic", "kind_of_order_is_decided_in_this_method": false}, "notes_on_the_results": {"notes": ["The remaining notes are on the crystal's structure and ground state.", "The magnetic order is undecided, since the lowest states are too close to rank with confidence.", "In its magnetic order, a distortion strains the crystal by up to 0.5%, which is averaged out in the structure that is given."]}, "run_times": {"this_property": ["Our DFT code, r²SCAN single point with Bader charges (16 atoms, 432 k-points, spin-polarised): 79 s on 16 vCPUs (AMD EPYC)."]}}